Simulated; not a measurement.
{"formula": "HgAl2S4", "space_group": "I-4", "property": "electric field gradients and quadrupole couplings", "method": {"name": "r²SCAN", "program": "dft", "known_error": "These runs use's own PAW data, which differ from the ground state's."}, "notes": ["The gradients are for atoms at rest. Vzz is the tensor's principal value of largest size. A coupling is the size of eQVzz/h, for the isotope's tabulated quadrupole moment Q (Stone, IAEA, INDC(NDS)-0833, 2021). A site's number counts its element's sites in the structure's order.", "Spin–orbit coupling is left out, which can move the gradients at and beside Hg. In our tests it moved some heavy elements' by next to nothing, and Bi's in Bi₂Se₃ by over half.", "We haven't compared a gradient at Hg with measurement, so the known error doesn't cover it.", "The remaining notes are on the crystal's structure and ground state.", "The gap in r²SCAN is typically 20 to 30% too narrow, by our tests."], "structure": {"cell": {"a": 5.581, "c": 10.233}, "sites": [["Hg", "2a", 0, 0, 0], ["Al", "2b", 0, 0, 0.5], ["Al", "2c", 0, 0.5, 0.25], ["S", "8g", 0.2331, 0.2199, 0.6352]], "relaxed_in": "r²SCAN", "starting_structure": "a measured one from the Crystallography Open Database"}, "values": {"sites": {"Hg": {"Vzz_1e21_V_per_m2": 9.06, "asymmetry": 0.0, "Vzz_axis": "along c", "isotope": "201Hg", "quadrupole_coupling_size_MHz": 84.8, "highest_NQR_line_MHz": 42.4}, "Al1": {"Vzz_1e21_V_per_m2": -0.5, "asymmetry": 0.0, "isotope": "27Al", "quadrupole_coupling_size_MHz": 1.77, "highest_NQR_line_MHz": 0.53}, "Al2": {"Vzz_1e21_V_per_m2": 0.36, "asymmetry": 0.0, "isotope": "27Al", "quadrupole_coupling_size_MHz": 1.28, "highest_NQR_line_MHz": 0.384}, "S": {"Vzz_1e21_V_per_m2": -7.84, "asymmetry": 0.23, "isotope": "33S", "quadrupole_coupling_size_MHz": 13.2, "highest_NQR_line_MHz": 6.64}}}, "ground_state": {"method": "r²SCAN", "program": "dft", "energy_above_hull_meV_per_atom": 0, "magnetic_order": "none"}, "notes_on_the_results": {"notes": ["The remaining notes are on the crystal's structure and ground state.", "An estimate puts this formula's other structure higher. It rests on a stored DFT result in the DFT code's r²SCAN+rVV10, shifted by a fit to the scale of the DFT code's r²SCAN. Only the shift depends on a structure that a learned potential relaxed."]}, "run_times": {"this_property": ["r²SCAN single point with electric field gradients (7 atoms, 245 k-points): 18 s on 4 vCPUs (Intel Xeon)."]}}